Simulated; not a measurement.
{"formula": "Y6Ir5Au", "space_group": "Cmmm", "property": "Mössbauer parameters", "of": {"nucleus": "197Au"}, "method": {"name": "r²SCAN", "program": "dft", "known_error": "Those of linear gold(I) were 11 to 38% too small, and those of square-planar gold(III) up to 1.9 mm/s off, most of all where the measured one is near zero. These runs use the DFT code's usual PAW data, as the ground state did."}, "notes": ["The hyperfine field rests on the calculated magnetic order, leaves out its orbital and dipolar parts, which can be as large, and isn't given as a value. It has hardly been tested at this nucleus, and may be several times off.", "Spin–orbit coupling is left out, which can move the gradients at and beside Ir and Au. In our tests it moved some heavy elements' by next to nothing, and Bi's in Bi₂Se₃ by over half.", "The gradients are those of the magnetic state, whose order, uneven filling of the orbitals or slight distortion can give a site a gradient or an asymmetry that the structure's symmetry forbids.", "The line was fitted to shifts from −1.47 to +2.45 mm/s, so one outside that range may be further off.", "The remaining notes are on the crystal's structure and ground state.", "The magnetic orders were compared without spin–orbit coupling, which is strong on Ir, and can change which is lowest."], "caution": "The crystal's structure or ground state is in some doubt; see the notes after the results.", "structure": {"cell": {"a": 4.878, "b": 14.633, "c": 6.872}, "sites": [["Y", "4k", 0, 0, 0.244], ["Y", "8n", 0, 0.3306, 0.2479], ["Ir", "2b", 0.5, 0, 0], ["Ir", "4i", 0, 0.1663, 0], ["Ir", "4j", 0, 0.1662, 0.5], ["Au", "2c", 0.5, 0, 0.5]], "relaxed_in": "r²SCAN", "starting_structure": "a calculated one from the Alexandria database"}, "values": {"sites": {"Au": {"isomer_shift_mm_per_s": null, "quadrupole_splitting_mm_per_s": 0.13, "contact_hyperfine_field_T": null}}}, "ground_state": {"method": "r²SCAN", "program": "dft", "energy_above_hull_meV_per_atom": 13, "magnetic_order": "ferromagnetic", "kind_of_order_is_decided_in_this_method": false}, "notes_on_the_results": {"notes": ["The parameters are for atoms at rest. Velocities are for the γ ray of 77.3 keV. The splitting has the sign of eQVzz, for the ground level's tabulated quadrupole moment Q of +547 mb (Stone, IAEA, INDC(NDS)-0833, 2021).", "At Au the isomer shift comes out as +6.26 mm/s.", "At Au, a coarser mesh of k-points changes the quadrupole splitting by 0.06 mm/s.", "At Au the asymmetry is so near 1 that the quadrupole splitting and Vzz have no sign.", "So its gradient, in 10²¹ V/m², isn't given as a value: Vzz = ±1.09 and η = 0.99.", "At Au the calculation gives a contact hyperfine field of +14.7 T, counted as positive along the crystal's net spin moment.", "By Löwdin's projections in the DFT code, Au's d orbitals hold 9.59 electrons, and dxy + dx²−y² − (dxz + dyz)/2 − dz² is 0.00, with z along the axis of Vzz. These counts move charge from anions to cations, so they compare only between sites with like neighbours, and to about 0.03 electron. A positive imbalance makes Vzz more positive, but uneven p orbitals, which aren't counted, often outweigh it.", "The isomer shift is against a source in Pt, from the density at the nucleus by a straight line that is fitted to the measured shifts of 12 sites. It misses those by nearly a fifth of their range, so the shift isn't given as a value.", "The remaining notes are on the crystal's structure and ground state.", "The magnetic order is undecided, since the lowest states are too close to rank with confidence. DFT often gives a metal weak moments that the real one lacks, so this one's may not be real."]}, "run_times": {"this_property": ["r²SCAN single point with electric field gradients, 3 runs (12 atoms, 756 k-points, spin-polarised): 76 to 99 s each on 16 vCPUs (Intel Xeon), summing to 4.4 min.", "r²SCAN search for the lowest filling of the orbitals with electric field gradients (12 atoms, 756 k-points, spin-polarised): 2.9 min on 16 vCPUs (Intel Xeon).", "r²SCAN single point with electric field gradients on a coarser k-mesh as a check (12 atoms, 420 k-points, spin-polarised): 6.8 min on 4 vCPUs (Intel Xeon).", "r²SCAN single point (12 atoms, 420 k-points, spin-polarised): 63 s on 16 vCPUs (Intel Xeon).", "Together these used 2.7 vCPU-hours."]}}